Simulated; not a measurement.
{"formula": "Mg4MnTe4Se", "space_group": "I-4", "property": "piezoelectric response", "method": {"name": "r²SCAN+rVV10, from the Berry phases and stresses of strained cells, the Born charges and the vibrations at Γ, at 0 K, with those charges from Berry phases, and with the electronic permittivity in HSE06, in its magnetic order", "program": "dft", "known_error": "In our tests of r²SCAN on three crystals like wurtzite, d₃₃ was 2 to 20% from the measured one, and a soft crystal's coefficients, or those whose electrons' and atoms' parts largely cancel, can be much further off; none of those tests was on a magnet."}, "notes": ["The coefficients are the independent ones of one domain, in Voigt's notation, with x along a and y in the plane of a and b. e is for a held strain, and d for a free crystal. Both change sign in the inverted crystal.", "The values leave out spin–orbit coupling.", "The remaining notes are on the crystal's structure and ground state.", "Without a U, the gap in r²SCAN+rVV10 of a compound with moments on an open d shell can be several times too narrow.", "With spin–orbit coupling a gap in r²SCAN+rVV10 is usually too narrow, so it needn't be nearer the real one than the gap without.", "r²SCAN+rVV10 can choose the wrong magnetic order, or give one to a crystal that really has none."], "caution": "Some of these results are doubtful; see the notes after them.", "values": {"largest_longitudinal_e_C_per_m2": 0.17, "largest_longitudinal_d_pC_per_N": 4.4, "largest_shear_d_pC_per_N": 7.6, "size_of_hydrostatic_d_pC_per_N": 0.0, "largest_longitudinal_g_mV_m_per_N": 66.2, "largest_thickness_coupling_k2_percent": 0.6, "largest_shear_thickness_coupling_k2_percent": 1.7, "largest_clamped_film_e31f_C_per_m2": 0.16, "largest_harvesting_figure_GPa": 0.38, "e_C_per_m2": {"e14": 0.12, "e15": 0.09, "e31": 0.09, "e36": 0.12}, "d_pC_per_N": {"d14": 6.0, "d15": 4.6, "d31": 2.5, "d36": 5.8}, "elastic_constants_GPa": {"C11": 56.3, "C12": 32.3, "C13": 36.4, "C33": 52.4, "C44": 19.3, "C66": 15.3, "C16": 5.5}}, "structure": {"cell": {"a": 9.968, "c": 6.315}, "sites": [["Mg", "8g", 0.0946, 0.3089, 0.4828], ["Mn", "2a", 0, 0, 0], ["Te", "8g", 0.0989, 0.7985, 0.7536], ["Se", "2c", 0, 0.5, 0.25]], "relaxed_in": "r²SCAN+rVV10", "starting_structure": "a calculated one, made by putting other elements into a structure from the Materials Project or the Crystallography Open Database and relaxing it with the learned potential PET-OMat"}, "ground_state": {"method": "r²SCAN+rVV10", "program": "dft", "energy_above_hull_meV_per_atom": 21, "magnetic_order": "antiferromagnetic"}, "notes_on_the_results": {"notes": ["Those differ slightly, which adds to the error of any difference between the runs, and can by itself fail a check.", "Perturbation theory here doesn't take r²SCAN with spin, so the electronic permittivity, on which k² and g rest in part, is HSE06's. The field's k-mesh was a little too coarse. So HSE06's response is corrected by half of the change that PBEsol+U shows from that mesh to a converged one, since HSE06's electronic permittivity changed by about that share in our tests. Uncorrected, the mean electronic permittivity is 4.92. In our tests HSE06's electronic permittivity was 5% below the measured one in MnO, and 7 to 25% below PBEsol+U's in four oxides.", "The longitudinal e is largest in size along (x, y, z) = (0.73, 0.36, 0.58), at +0.17 C/m². Of that, −0.53 comes from the electrons with the atoms held, and +0.70 from the atoms' shifts.", "A plate's most nearly longitudinal thickness vibration has a coupling k² of up to 0.6%, with the plate's normal along (x, y, z) = (0.73, 0.36, 0.58). Along it, the static permittivity with the cell held is 7.3, and the stiffness against stretching is 67 GPa. A shear thickness vibration's k² is up to 1.7%, with the normal along (x, y, z) = (0.23, 0.67, 0.71). Its motion is along (x, y, z) = (0.95, −0.32, −0.01), with an e of 0.15 C/m² in size and a stiffness at zero field of 19.3 GPa. The static permittivity along that normal is 7.3.", "In a film that its substrate holds in the plane, the transverse coefficient e₃₁,f, which is the charge on its faces for a stretch in the plane, is up to 0.16 C/m² in size, with the film's normal along (x, y, z) = (0.73, 0.36, 0.58). With that normal, e₃₁,f is −0.16 C/m² for a stretch along (x, y, z) = (0.00, 0.85, −0.53), against −0.15 for one across that. Of the −0.16, +0.49 comes from the electrons with the atoms held, and −0.65 from the atoms' shifts. The harvesting figure e₃₁,f²/ε is up to 0.38 GPa, with the normal along (x, y, z) = (0.73, 0.36, 0.58), where the film's relative permittivity is 7.4.", "In size, the largest longitudinal d is 4.4 pC/N, along (x, y, z) = (0.73, 0.36, 0.58). The largest voltage coefficient g of a plate with electrodes on its faces, which is d over the free crystal's permittivity, both along its normal, is 66.2 mV m/N, along (x, y, z) = (0.73, 0.36, 0.58). The largest shear coefficient of any cut is 7.6 pC/N in size, with the field along c, and the shear in the plane normal to the field. The crystal isn't polar, so an equal pressure on all sides gives no polarisation.", "The electrons' and the atoms' parts largely cancel, so e and the figures that follow from it are rough.", "For comparison, the crystal was relaxed again and calculated wholly in PBEsol, with a U of 3.9 eV on Mn, without dispersion forces. Its volume there is 0.5% larger. Its gap on the k-mesh is then 2.23 eV. That gives a largest longitudinal e of 0.15 C/m² and d of 4.5 pC/N. That relaxation, and any run in PBEsol with phonons or Berry phases, count in this record's times, but not in its values.", "The remaining notes are on the crystal's structure and ground state.", "The ground state's band edges weren't searched for again with spin–orbit coupling, so its gap with that may be too wide."]}, "run_times": {"this_property": ["r²SCAN+rVV10 finite-difference Γ-point phonons with their ground state (20 atoms, 24 k-points, spin-polarised): 25 s on one H100 GPU.", "r²SCAN+rVV10 single point with Berry-phase polarisation, 11 runs (20 atoms, 45 k-points, spin-polarised): 37 s to 4.5 min each on 4 vCPUs, summing to 25 min.", "r²SCAN+rVV10 single point with Berry-phase polarisation (20 atoms, 45 k-points, spin-polarised): 4 s on one H100 GPU.", "r²SCAN+rVV10 single point with Berry-phase polarisation, 10 runs (20 atoms, spin-polarised): from 17 s to 35 s (both of those: 36 k-points) on 16 vCPUs, summing to 4.3 min.", "HSE06 single point (20 atoms, 8 k-points, spin-polarised): 87 s on 16 vCPUs (AMD EPYC).", "HSE06 DFPT permittivity and Born charges with their ground state (20 atoms, 8 k-points, spin-polarised): 31 min on 32 vCPUs (AMD EPYC).", "PBEsol+U single point, 2 runs (20 atoms, spin-polarised): 14 s (16 k-points) and 28 s (72 k-points) on 4 vCPUs (AMD EPYC 9R45).", "PBEsol+U single point (20 atoms, 72 k-points, spin-polarised): 14 s on 16 vCPUs (AMD EPYC).", "PBEsol+U single point with band energies, 2 runs (20 atoms, 72 k-points, spin-polarised): 25 s (bands at 3 k-points) and 3.0 min (bands at 38 k-points) on 4 vCPUs.", "PBEsol+U single point with band energies, 2 runs (20 atoms, 72 k-points, spin-polarised): 16 s (bands at 3 k-points) and 34 s (bands at 38 k-points) on 16 vCPUs (AMD EPYC).", "PBEsol+U DFPT permittivity and Born charges with their ground state (20 atoms, 8 k-points, spin-polarised): 13 min on 4 vCPUs (Intel Xeon 6975P-C).", "PBEsol+U DFPT permittivity and Born charges with their ground state (20 atoms, 24 k-points, further k-points of its own for the field's response, spin-polarised): 8 s on one H100 GPU.", "PBEsol+U relaxation (20 atoms, 16 k-points, spin-polarised, 4 steps): 13 s on 16 vCPUs (AMD EPYC).", "PBEsol+U DFPT Γ-point phonons, permittivity and Born charges with their ground state (20 atoms, 24 k-points, further k-points of its own for the field's response, spin-polarised): 2.7 min on 16 vCPUs (AMD EPYC).", "PBEsol+U single point with Berry-phase polarisation (20 atoms, 36 k-points, spin-polarised): 34 s on 4 vCPUs (AMD EPYC).", "PBEsol+U single point with Berry-phase polarisation, 4 runs (20 atoms, 36 k-points, spin-polarised): 14 to 20 s each on 16 vCPUs (AMD EPYC), summing to 66 s.", "Together these used 22 vCPU-hours and 37 s of an H100."]}}